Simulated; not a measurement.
{"material": "amorphous Ta₀.₉Hf₀.₁O₂.₄₅ on Ge", "family": "amorphous insulators on silicon, germanium and other cubic channels", "design": {"channel": "Ge", "host": "Ta", "guest": "Hf", "share": 0.1, "nitrogen": 0}, "what": "one periodic stack of amorphous Ta₀.₉Hf₀.₁O₂.₄₅ and Ge(001), with two interfaces", "formula": "Hf3Ta30Ge88O97", "method": "A stack is periodic, with two abrupt interfaces on Ge(001), and has no native oxide, interlayer, hydrogen or fixed charge. The insulator has just enough extra anions to take the electrons of the faces' cut bonds. The insulator was melted and quenched between the faces by the learned potential PET-MAD, with every mass set to 25 u, under restraints that keep the channel whole, its back bonds free of anions, the anions apart and the film unpolarised. Then r²SCAN relaxed it for up to about eight steps at one k-point, with the channel's inner planes held, and lined up the two sides by the potentials at their atoms. The insulator's edges are medians over 6 cells of the glass alone, which PET-MAD quenched and r²SCAN relaxed. They are from PBE0 with 1/ε∞ of exact exchange, in one snapshot of PET-MAD's zero-point and 300 K vibrations. The channel's edges are HSE06's at r²SCAN's lattice, with the valence edge raised as spin–orbit coupling raises r²SCAN's. The code is our DFT code, but for the channel's lattice and spin–orbit shift and the glass's ε∞, which are VASP's.", "check_against_measurements": {"summary": "This method failed its check, against internal photoemission from one group on 12 channels and photoemission from seven groups on silicon. Between channels, a change in the insulator's conduction edge over the channel's valence edge was 0.68 eV off (root mean square), where 0.5 was allowed and predicting no change gives 0.70. A change of insulator was 0.69 eV off for electrons, against 0.64, and 0.87 for holes, against 0.92. Without silica, both were about twice as far off as predicting no change. Against internal photoemission, the conduction edges of insulators other than silica lay 0.5 eV too low on silicon, on average, and 0.5 eV too high on germanium. Barriers for holes were 0.7 eV too high on average, and Al₂O₃'s and HfO₂'s on silicon 0.9 to 2.3 eV too high. Nine of the alloy channels weren't compared, SiGe among them. The channel's gap, which the barrier for electrons subtracts, is unchecked, as are the density, the permittivity and the bonds.", "properties": {}}, "caveats": ["The potential feels no long-range field, and it sets where the ions near the interface end up, and so the interface's dipole. Melting eight pairs again in r²SCAN moved their mean barriers by up to 0.7 eV, and the standard errors leave that out.", "A stack has a gap if r²SCAN gives it over 0.3 eV at its one k-point. The others are averaged in, and the mean is unsound if they are the majority.", "By our own rule, a cell is partly crystallised if its cations' strongest Bragg peak is over half a perfect crystal's. Glassy ones have 0.15 to 0.4 of it, and some lie between.", "The hybrid's gaps of these glasses can miss those of real films by about 2 eV either way. Silica's is 9.9 eV against a measured 8.9 (Afanas'ev and Stesmans, 2000)."], "this_stack": {"electron_barrier_ev": 1.856, "hole_barrier_ev": 3.154, "r2scan_gap_at_one_k_point_ev": 1.007}, "mean_of_all_stacks": {"electron_barrier_ev": 1.571, "hole_barrier_ev": 3.436, "percent_with_a_gap": 100.0}, "partly_crystallised": false, "strongest_bragg_peak_of_the_cations": 0.359, "mean_atom_of_the_channel_faces": {"bonds_to_insulator_anions": 2.062, "bonds_to_insulator_cations": 0.0, "bonds_along_the_face": 0.0, "share_with_under_four_bonds": 0.0}, "largest_force_left_ev_angstrom": 0.067, "quench_ps": 13.8, "structure_from_learned_potential": {"lattice_angstrom": [[11.361, 0.0, 0.0], [0.0, 11.361, 0.0], [0.0, 0.0, 30.862]], "sites_fractional": [["Ge", 0.9875, 0.9736, 0.4562], ["Ge", 0.2635, 0.278, 0.4577], ["Ge", 0.9698, 0.4715, 0.4579], ["Ge", 0.2708, 0.7751, 0.4577], ["Ge", 0.4708, 0.9914, 0.4643], ["Ge", 0.7565, 0.2779, 0.4544], ["Ge", 0.4773, 0.4888, 0.4629], ["Ge", 0.7699, 0.7756, 0.4633], ["Ge", 0.1193, 0.3762, 0.4122], ["Ge", 0.3719, 0.1297, 0.415], ["Ge", 0.123, 0.8687, 0.4104], ["Ge", 0.3774, 0.6288, 0.415], ["Ge", 0.6191, 0.3889, 0.4119], ["Ge", 0.8736, 0.1261, 0.4164], ["Ge", 0.6214, 0.8825, 0.4192], ["Ge", 0.8715, 0.6297, 0.4163], ["Ge", 0.9984, 0.246, 0.3683], ["Ge", 0.2492, 0.0023, 0.3686], ["Ge", 0.9982, 0.7436, 0.3674], ["Ge", 0.2493, 0.5041, 0.369], ["Ge", 0.5001, 0.251, 0.3688], ["Ge", 0.7477, 0.0016, 0.3704], ["Ge", 0.5038, 0.7528, 0.3701], ["Ge", 0.75, 0.5075, 0.368], ["Ge", 0.125, 0.125, 0.3221], ["Ge", 0.375, 0.375, 0.3221], ["Ge", 0.125, 0.625, 0.3221], ["Ge", 0.375, 0.875, 0.3221], ["Ge", 0.625, 0.125, 0.3221], ["Ge", 0.875, 0.375, 0.3221], ["Ge", 0.625, 0.625, 0.3221], ["Ge", 0.875, 0.875, 0.3221], ["Ge", 0.0, 0.0, 0.2761], ["Ge", 0.25, 0.25, 0.2761], ["Ge", 0.0, 0.5, 0.2761], ["Ge", 0.25, 0.75, 0.2761], ["Ge", 0.5, 0.0, 0.2761], ["Ge", 0.75, 0.25, 0.2761], ["Ge", 0.5, 0.5, 0.2761], ["Ge", 0.75, 0.75, 0.2761], ["Ge", 0.125, 0.375, 0.2301], ["Ge", 0.375, 0.125, 0.2301], ["Ge", 0.125, 0.875, 0.2301], ["Ge", 0.375, 0.625, 0.2301], ["Ge", 0.625, 0.375, 0.2301], ["Ge", 0.875, 0.125, 0.2301], ["Ge", 0.625, 0.875, 0.2301], ["Ge", 0.875, 0.625, 0.2301], ["Ge", 0.0, 0.25, 0.1841], ["Ge", 0.25, 0.0, 0.1841], ["Ge", 0.0, 0.75, 0.1841], ["Ge", 0.25, 0.5, 0.1841], ["Ge", 0.5, 0.25, 0.1841], ["Ge", 0.75, 0.0, 0.1841], ["Ge", 0.5, 0.75, 0.1841], ["Ge", 0.75, 0.5, 0.1841], ["Ge", 0.125, 0.125, 0.138], ["Ge", 0.375, 0.375, 0.138], ["Ge", 0.125, 0.625, 0.138], ["Ge", 0.375, 0.875, 0.138], ["Ge", 0.625, 0.125, 0.138], ["Ge", 0.875, 0.375, 0.138], ["Ge", 0.625, 0.625, 0.138], ["Ge", 0.875, 0.875, 0.138], ["Ge", 0.9954, 0.0008, 0.0891], ["Ge", 0.2585, 0.244, 0.0919], ["Ge", 0.0084, 0.489, 0.0912], ["Ge", 0.2511, 0.753, 0.0935], ["Ge", 0.506, 0.9925, 0.09], ["Ge", 0.7549, 0.2461, 0.0889], ["Ge", 0.5008, 0.4962, 0.0928], ["Ge", 0.7456, 0.7564, 0.0939], ["Ge", 0.1495, 0.3711, 0.0434], ["Ge", 0.3787, 0.1189, 0.0445], ["Ge", 0.1248, 0.873, 0.0465], ["Ge", 0.3872, 0.6358, 0.0507], ["Ge", 0.6255, 0.373, 0.0458], ["Ge", 0.8733, 0.1203, 0.036], ["Ge", 0.6558, 0.8965, 0.0431], ["Ge", 0.8721, 0.6224, 0.0552], ["Ge", 0.0414, 0.2296, 0.9969], ["Ge", 0.2367, 0.0049, 0.9983], ["Ge", 0.009, 0.7217, 0.0095], ["Ge", 0.2473, 0.5402, 0.0016], ["Ge", 0.5148, 0.2364, 0.9996], ["Ge", 0.743, 0.0612, 0.9704], ["Ge", 0.5398, 0.7415, 0.008], ["Ge", 0.7315, 0.5278, 0.0072], ["O", 0.1197, 0.4507, 0.8414], ["O", 0.9069, 0.6043, 0.8266], ["Ta", 0.7153, 0.8583, 0.8845], ["O", 0.2693, 0.1379, 0.5818], ["Ta", 0.1433, 0.5983, 0.543], ["Ta", 0.745, 0.6296, 0.827], ["O", 0.455, 0.3089, 0.9532], ["O", 0.0269, 0.3372, 0.9531], ["O", 0.7197, 0.6204, 0.7666], ["O", 0.0411, 0.6876, 0.5768], ["Ta", 0.8462, 0.0622, 0.5803], ["Ta", 0.1666, 0.0553, 0.9005], ["O", 0.2092, 0.803, 0.7056], ["Ta", 0.2263, 0.3191, 0.8113], ["O", 0.4631, 0.6948, 0.804], ["O", 0.6224, 0.2962, 0.7287], ["Ta", 0.0723, 0.5834, 0.8137], ["O", 0.3849, 0.9012, 0.8], ["O", 0.2903, 0.4471, 0.7795], ["Ta", 0.5527, 0.848, 0.791], ["O", 0.984, 0.5842, 0.9068], ["O", 0.0426, 0.5171, 0.5072], ["Ta", 0.3954, 0.4291, 0.5962], ["O", 0.1919, 0.1508, 0.8424], ["O", 0.8129, 0.1559, 0.9335], ["O", 0.6501, 0.2362, 0.8116], ["O", 0.5691, 0.9215, 0.8607], ["O", 0.8797, 0.6365, 0.7037], ["O", 0.3584, 0.393, 0.4757], ["Ta", 0.0642, 0.8466, 0.6047], ["Ta", 0.1461, 0.1029, 0.5438], ["O", 0.8716, 0.4647, 0.6496], ["O", 0.6655, 0.5599, 0.6811], ["O", 0.2265, 0.0308, 0.6623], ["O", 0.4513, 0.9382, 0.6347], ["O", 0.5994, 0.1145, 0.9807], ["O", 0.1953, 0.2254, 0.5047], ["O", 0.4991, 0.0599, 0.5142], ["Hf", 0.3763, 0.1069, 0.6343], ["O", 0.8785, 0.8797, 0.481], ["O", 0.2281, 0.6574, 0.7919], ["O", 0.9005, 0.1735, 0.8142], ["Ta", 0.572, 0.1884, 0.5452], ["O", 0.5285, 0.1265, 0.5988], ["Ta", 0.3988, 0.5711, 0.7697], ["O", 0.2792, 0.0445, 0.7425], ["O", 0.7055, 0.9609, 0.5806], ["O", 0.0555, 0.9322, 0.9097], ["O", 0.7199, 0.9269, 0.9406], ["O", 0.7989, 0.1446, 0.719], ["O", 0.4879, 0.1474, 0.6847], ["O", 0.9302, 0.7649, 0.9623], ["O", 0.5666, 0.7601, 0.5816], ["O", 0.2168, 0.7026, 0.5063], ["O", 0.8162, 0.8533, 0.7235], ["O", 0.1527, 0.7437, 0.9376], ["Ta", 0.4226, 0.2375, 0.8982], ["Ta", 0.6686, 0.3755, 0.7807], ["O", 0.5284, 0.4752, 0.7665], ["O", 0.2528, 0.4873, 0.5631], ["O", 0.2718, 0.9332, 0.9483], ["Ta", 0.2493, 0.8038, 0.8221], ["O", 0.0388, 0.54, 0.7572], ["Hf", 0.9404, 0.2279, 0.753], ["O", 0.9274, 0.9093, 0.5781], ["O", 0.0979, 0.2768, 0.7786], ["O", 0.8688, 0.346, 0.8783], ["O", 0.0151, 0.0558, 0.7259], ["O", 0.1549, 0.9453, 0.5722], ["Ta", 0.7313, 0.7132, 0.7118], ["O", 0.1295, 0.1082, 0.9724], ["O", 0.165, 0.913, 0.7883], ["Ta", 0.1638, 0.9638, 0.7109], ["O", 0.4628, 0.7922, 0.9618], ["O", 0.8762, 0.095, 0.6361], ["O", 0.3677, 0.8803, 0.4804], ["O", 0.9917, 0.1412, 0.5588], ["Ta", 0.6008, 0.0905, 0.8394], ["O", 0.7533, 0.5657, 0.584], ["O", 0.346, 0.5592, 0.6351], ["O", 0.3691, 0.307, 0.6315], ["O", 0.0256, 0.1506, 0.8927], ["O", 0.7387, 0.1817, 0.5607], ["O", 0.3466, 0.3427, 0.8627], ["O", 0.5522, 0.5022, 0.5992], ["O", 0.0991, 0.7338, 0.8498], ["O", 0.7027, 0.8008, 0.8154], ["O", 0.6802, 0.4806, 0.8334], ["Ta", 0.9274, 0.4402, 0.9232], ["O", 0.7133, 0.7032, 0.5094], ["O", 0.5822, 0.193, 0.8903], ["O", 0.6423, 0.2338, 0.4881], ["O", 0.8767, 0.8281, 0.8735], ["O", 0.3342, 0.2171, 0.7847], ["O", 0.4284, 0.1061, 0.8449], ["Ta", 0.6077, 0.9006, 0.6249], ["O", 0.3384, 0.7474, 0.8752], ["Ta", 0.7115, 0.4714, 0.6354], ["Ta", 0.0082, 0.7716, 0.9074], ["O", 0.0989, 0.5945, 0.9995], ["O", 0.4769, 0.3233, 0.5525], ["O", 0.8258, 0.3704, 0.7654], ["O", 0.6815, 0.0134, 0.6672], ["O", 0.1182, 0.5627, 0.6715], ["O", 0.8612, 0.3756, 0.4795], ["O", 0.5158, 0.5559, 0.5131], ["O", 0.9934, 0.3415, 0.7057], ["O", 0.245, 0.9525, 0.8612], ["Ta", 0.3173, 0.7559, 0.9336], ["O", 0.317, 0.5935, 0.9529], ["O", 0.6312, 0.6291, 0.9849], ["O", 0.6742, 0.3057, 0.6428], ["O", 0.8035, 0.4692, 0.9598], ["O", 0.0187, 0.901, 0.6612], ["O", 0.7574, 0.0417, 0.8609], ["Ta", 0.2966, 0.0595, 0.8045], ["O", 0.6916, 0.6932, 0.8849], ["O", 0.6839, 0.7799, 0.6561], ["O", 0.3695, 0.6306, 0.7156], ["O", 0.5839, 0.7947, 0.7364], ["O", 0.5855, 0.0131, 0.7832], ["O", 0.2116, 0.7567, 0.6224], ["Hf", 0.8692, 0.9946, 0.6919], ["Ta", 0.9805, 0.5022, 0.6978], ["Ta", 0.6225, 0.6302, 0.5543], ["O", 0.3038, 0.143, 0.9203], ["Ta", 0.2516, 0.6614, 0.6691], ["O", 0.0982, 0.0103, 0.4932], ["Ta", 0.6442, 0.1852, 0.6848], ["Ta", 0.8749, 0.1743, 0.8737]]}, "structure_after_r2scan": {"lattice_angstrom": [[11.361, 0.0, 0.0], [0.0, 11.361, 0.0], [0.0, 0.0, 30.862]], "sites_fractional": [["Ge", 0.9921, 0.9723, 0.4545], ["Ge", 0.2688, 0.2789, 0.4556], ["Ge", 0.9726, 0.4695, 0.4563], ["Ge", 0.275, 0.7755, 0.4548], ["Ge", 0.4745, 0.9894, 0.461], ["Ge", 0.7613, 0.2769, 0.4525], ["Ge", 0.4809, 0.4883, 0.4609], ["Ge", 0.7748, 0.7781, 0.4614], ["Ge", 0.1228, 0.3764, 0.4113], ["Ge", 0.3749, 0.1297, 0.4139], ["Ge", 0.1255, 0.8681, 0.4089], ["Ge", 0.381, 0.6285, 0.4135], ["Ge", 0.6232, 0.3876, 0.4111], ["Ge", 0.8783, 0.1256, 0.4161], ["Ge", 0.6256, 0.8819, 0.418], ["Ge", 0.8745, 0.6293, 0.4163], ["Ge", 0.0, 0.2472, 0.3674], ["Ge", 0.2508, 0.0034, 0.3674], ["Ge", 0.9988, 0.7433, 0.3664], ["Ge", 0.2508, 0.5051, 0.3678], ["Ge", 0.5018, 0.2518, 0.3677], ["Ge", 0.7503, 0.0026, 0.3694], ["Ge", 0.5063, 0.7539, 0.3687], ["Ge", 0.7514, 0.5084, 0.3672], ["Ge", 0.125, 0.125, 0.3221], ["Ge", 0.375, 0.375, 0.3221], ["Ge", 0.125, 0.625, 0.3221], ["Ge", 0.375, 0.875, 0.3221], ["Ge", 0.625, 0.125, 0.3221], ["Ge", 0.875, 0.375, 0.3221], ["Ge", 0.625, 0.625, 0.3221], ["Ge", 0.875, 0.875, 0.3221], ["Ge", 0.0, 0.0, 0.2761], ["Ge", 0.25, 0.25, 0.2761], ["Ge", 0.0, 0.5, 0.2761], ["Ge", 0.25, 0.75, 0.2761], ["Ge", 0.5, 0.0, 0.2761], ["Ge", 0.75, 0.25, 0.2761], ["Ge", 0.5, 0.5, 0.2761], ["Ge", 0.75, 0.75, 0.2761], ["Ge", 0.125, 0.375, 0.2301], ["Ge", 0.375, 0.125, 0.2301], ["Ge", 0.125, 0.875, 0.2301], ["Ge", 0.375, 0.625, 0.2301], ["Ge", 0.625, 0.375, 0.2301], ["Ge", 0.875, 0.125, 0.2301], ["Ge", 0.625, 0.875, 0.2301], ["Ge", 0.875, 0.625, 0.2301], ["Ge", 0.0, 0.25, 0.1841], ["Ge", 0.25, 0.0, 0.1841], ["Ge", 0.0, 0.75, 0.1841], ["Ge", 0.25, 0.5, 0.1841], ["Ge", 0.5, 0.25, 0.1841], ["Ge", 0.75, 0.0, 0.1841], ["Ge", 0.5, 0.75, 0.1841], ["Ge", 0.75, 0.5, 0.1841], ["Ge", 0.125, 0.125, 0.138], ["Ge", 0.375, 0.375, 0.138], ["Ge", 0.125, 0.625, 0.138], ["Ge", 0.375, 0.875, 0.138], ["Ge", 0.625, 0.125, 0.138], ["Ge", 0.875, 0.375, 0.138], ["Ge", 0.625, 0.625, 0.138], ["Ge", 0.875, 0.875, 0.138], ["Ge", 0.9924, 0.003, 0.09], ["Ge", 0.2563, 0.2451, 0.0925], ["Ge", 0.0072, 0.489, 0.0917], ["Ge", 0.2497, 0.7535, 0.0944], ["Ge", 0.5057, 0.9925, 0.0904], ["Ge", 0.7534, 0.2467, 0.0898], ["Ge", 0.4991, 0.4973, 0.0939], ["Ge", 0.7448, 0.756, 0.0941], ["Ge", 0.1458, 0.3705, 0.0436], ["Ge", 0.3747, 0.1175, 0.0455], ["Ge", 0.1203, 0.8727, 0.0483], ["Ge", 0.3846, 0.6354, 0.0519], ["Ge", 0.6209, 0.372, 0.0471], ["Ge", 0.8693, 0.1213, 0.0364], ["Ge", 0.6527, 0.8948, 0.0426], ["Ge", 0.8678, 0.6189, 0.0551], ["Ge", 0.0358, 0.2292, 0.9986], ["Ge", 0.2294, 0.0049, 0.0011], ["Ge", 0.0057, 0.7224, 0.0116], ["Ge", 0.2437, 0.5418, 0.0042], ["Ge", 0.5099, 0.2349, 0.0018], ["Ge", 0.7366, 0.055, 0.973], ["Ge", 0.5348, 0.7408, 0.0094], ["Ge", 0.7237, 0.5256, 0.0082], ["O", 0.1122, 0.4495, 0.8416], ["O", 0.9039, 0.6066, 0.8258], ["Ta", 0.7085, 0.8567, 0.8851], ["O", 0.2819, 0.1351, 0.5773], ["Ta", 0.1517, 0.5938, 0.5394], ["Ta", 0.7416, 0.6324, 0.8253], ["O", 0.4469, 0.3065, 0.9556], ["O", 0.0161, 0.3359, 0.9548], ["O", 0.7191, 0.6283, 0.7647], ["O", 0.0556, 0.6848, 0.5747], ["Ta", 0.8557, 0.0569, 0.5768], ["Ta", 0.1601, 0.052, 0.9025], ["O", 0.2114, 0.8067, 0.7052], ["Ta", 0.2237, 0.3165, 0.8129], ["O", 0.4739, 0.6884, 0.8049], ["O", 0.6264, 0.293, 0.7284], ["Ta", 0.0697, 0.5823, 0.813], ["O", 0.3769, 0.8925, 0.8007], ["O", 0.2927, 0.4461, 0.7839], ["Ta", 0.5483, 0.8475, 0.7911], ["O", 0.9688, 0.5811, 0.9093], ["O", 0.0476, 0.5126, 0.5053], ["Ta", 0.4017, 0.4289, 0.5944], ["O", 0.1845, 0.1461, 0.8444], ["O", 0.8073, 0.1458, 0.9344], ["O", 0.642, 0.233, 0.8145], ["O", 0.5597, 0.9178, 0.8616], ["O", 0.879, 0.6368, 0.7028], ["O", 0.3649, 0.3906, 0.4754], ["Ta", 0.0752, 0.8439, 0.6019], ["Ta", 0.1545, 0.0995, 0.5407], ["O", 0.8767, 0.4694, 0.6466], ["O", 0.67, 0.5651, 0.6777], ["O", 0.2337, 0.0396, 0.6596], ["O", 0.4492, 0.9356, 0.6356], ["O", 0.5942, 0.1146, 0.982], ["O", 0.1984, 0.2232, 0.5018], ["O", 0.5063, 0.0577, 0.5109], ["Hf", 0.3838, 0.1065, 0.6305], ["O", 0.8805, 0.8839, 0.4804], ["O", 0.2285, 0.6583, 0.7938], ["O", 0.898, 0.1639, 0.8148], ["Ta", 0.581, 0.1825, 0.5427], ["O", 0.5423, 0.1045, 0.5959], ["Ta", 0.4002, 0.57, 0.771], ["O", 0.2653, 0.0362, 0.7446], ["O", 0.7197, 0.9539, 0.579], ["O", 0.0524, 0.9266, 0.9096], ["O", 0.7098, 0.9221, 0.9415], ["O", 0.8024, 0.1458, 0.7167], ["O", 0.4912, 0.1523, 0.6813], ["O", 0.9269, 0.7678, 0.9646], ["O", 0.5659, 0.7672, 0.5792], ["O", 0.2238, 0.6991, 0.503], ["O", 0.8193, 0.8545, 0.7199], ["O", 0.1469, 0.7381, 0.9385], ["Ta", 0.4137, 0.2336, 0.9011], ["Ta", 0.6649, 0.3682, 0.7822], ["O", 0.5271, 0.4711, 0.766], ["O", 0.2631, 0.4856, 0.5609], ["O", 0.2638, 0.9288, 0.9522], ["Ta", 0.2409, 0.8024, 0.8266], ["O", 0.0394, 0.5422, 0.756], ["Hf", 0.9392, 0.2257, 0.7543], ["O", 0.9398, 0.9052, 0.5749], ["O", 0.0939, 0.2772, 0.7798], ["O", 0.858, 0.338, 0.8793], ["O", 0.0157, 0.0563, 0.7234], ["O", 0.1682, 0.9419, 0.5705], ["Ta", 0.73, 0.7177, 0.7096], ["O", 0.1199, 0.1045, 0.9745], ["O", 0.1556, 0.9191, 0.7981], ["Ta", 0.163, 0.9663, 0.7049], ["O", 0.4576, 0.7924, 0.9633], ["O", 0.8816, 0.0925, 0.6326], ["O", 0.3704, 0.8808, 0.4781], ["O", 0.0035, 0.1399, 0.5578], ["Ta", 0.5891, 0.0862, 0.8421], ["O", 0.7553, 0.5726, 0.5816], ["O", 0.3502, 0.5549, 0.6353], ["O", 0.373, 0.3062, 0.629], ["O", 0.0177, 0.1465, 0.8946], ["O", 0.7473, 0.1763, 0.5582], ["O", 0.3354, 0.3376, 0.8656], ["O", 0.5555, 0.5064, 0.5975], ["O", 0.0935, 0.7274, 0.8519], ["O", 0.7006, 0.8067, 0.8155], ["O", 0.6774, 0.4832, 0.8315], ["Ta", 0.9141, 0.4343, 0.9243], ["O", 0.7155, 0.7095, 0.508], ["O", 0.5738, 0.1883, 0.8929], ["O", 0.6485, 0.2345, 0.4875], ["O", 0.8712, 0.8261, 0.876], ["O", 0.3265, 0.2111, 0.7862], ["O", 0.4183, 0.1036, 0.8477], ["Ta", 0.6063, 0.9082, 0.6218], ["O", 0.3344, 0.7417, 0.8769], ["Ta", 0.7165, 0.4762, 0.6323], ["Ta", 0.0011, 0.7654, 0.9092], ["O", 0.0961, 0.5959, 0.0021], ["O", 0.4897, 0.3168, 0.5538], ["O", 0.8233, 0.362, 0.7702], ["O", 0.6841, 0.0179, 0.6651], ["O", 0.1236, 0.5653, 0.6715], ["O", 0.865, 0.3738, 0.4785], ["O", 0.5206, 0.5564, 0.5113], ["O", 0.9849, 0.3463, 0.7074], ["O", 0.2514, 0.9507, 0.8666], ["Ta", 0.3119, 0.7556, 0.9354], ["O", 0.3136, 0.595, 0.9557], ["O", 0.6242, 0.627, 0.9859], ["O", 0.6767, 0.3103, 0.6409], ["O", 0.7895, 0.4596, 0.9608], ["O", 0.0265, 0.9025, 0.6584], ["O", 0.7482, 0.0365, 0.8617], ["Ta", 0.287, 0.0524, 0.8065], ["O", 0.6845, 0.6917, 0.8834], ["O", 0.6765, 0.7882, 0.6551], ["O", 0.3707, 0.631, 0.717], ["O", 0.5849, 0.7986, 0.7362], ["O", 0.5719, 0.0145, 0.7849], ["O", 0.222, 0.7588, 0.6228], ["Hf", 0.8709, 0.9978, 0.689], ["Ta", 0.9821, 0.506, 0.6964], ["Ta", 0.624, 0.6368, 0.552], ["O", 0.2958, 0.1402, 0.9241], ["Ta", 0.2589, 0.6609, 0.6687], ["O", 0.1049, 0.0026, 0.4921], ["Ta", 0.6476, 0.1887, 0.6824], ["Ta", 0.8676, 0.1679, 0.8744]]}, "definitions": "The barrier for holes is the channel's valence edge less the insulator's, and that for electrons is the insulator's conduction edge less the channel's. By our own rule, the glass's valence edge passes over one filled level for every 20 anions, which in oxides usually puts it 0.2 to 0.7 eV under the highest, and with nitrogen can put it further. Its conduction edge passes over up to as many empty levels that are spread over fewer than ten atoms.", "run_times": ["r²SCAN and HSE06 on the channel's crystal in our DFT code (8 atoms): 44 s on 16 vCPUs (Intel Xeon).", "melt, quench and vibrations of the glass with PET-MAD, 6 runs (100 atoms): 1,590 to 1,985 s each on 4 vCPUs (AMD EPYC).", "r²SCAN relaxation of the glass in our DFT code, 6 runs (100 atoms): 165 to 435 s each on 16 vCPUs (AMD EPYC, Intel Xeon).", "levels of the glass in our DFT code, once with HSE06 and twice with dielectric-dependent PBE0, 6 runs (100 atoms): 236 to 501 s each on 16 vCPUs (AMD EPYC).", "melt and quench of the insulator on the channel with PET-MAD, 10 runs (218 atoms): 527 to 1,132 s each on 16 vCPUs (AMD EPYC, Intel Xeon).", "r²SCAN relaxation of the stack in our DFT code, 10 runs (218 atoms): 259 to 676 s each on 16 vCPUs (AMD EPYC, Intel Xeon)."]}